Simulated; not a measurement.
{"formula": "In2HfS3", "space_group": "P2_1/m", "property": "electric field gradients and quadrupole couplings", "method": {"name": "r²SCAN+rVV10", "program": "dft", "known_error": "These runs use's own PAW data, which differ from the ground state's."}, "notes": ["The gradients are for atoms at rest. Vzz is the tensor's principal value of largest size. A coupling is the size of eQVzz/h, for the isotope's tabulated quadrupole moment Q (Stone, IAEA, INDC(NDS)-0833, 2021). A site's number counts its element's sites in the structure's order.", "Spin–orbit coupling is left out, which can move the gradients at and beside In and Hf. In our tests it moved some heavy elements' by next to nothing, and Bi's in Bi₂Se₃ by over half."], "caution": "Some of these results are doubtful; see the notes after them.", "values": {"sites": {"In1": {"Vzz_1e21_V_per_m2": -7.02, "asymmetry": 0.61, "Vzz_axis": "at 41° to its shortest bond (to S)", "isotope": "115In", "quadrupole_coupling_size_MHz": 131, "highest_NQR_line_MHz": 21.2}, "In2": {"Vzz_1e21_V_per_m2": -9.16, "asymmetry": 0.18, "Vzz_axis": "at 17° to its shortest bond (to S)", "isotope": "115In", "quadrupole_coupling_size_MHz": 171, "highest_NQR_line_MHz": 28.4}, "Hf": {"Vzz_1e21_V_per_m2": 1.45, "asymmetry": 0.68, "isotope": "177Hf", "quadrupole_coupling_size_MHz": 118, "highest_NQR_line_MHz": 24.0}, "S1": {"Vzz_1e21_V_per_m2": -4.65, "asymmetry": 0.9, "isotope": "33S", "quadrupole_coupling_size_MHz": 7.8, "highest_NQR_line_MHz": 4.4}, "S2": {"Vzz_1e21_V_per_m2": 1.95, "asymmetry": 0.08, "isotope": "33S", "quadrupole_coupling_size_MHz": 3.27, "highest_NQR_line_MHz": 1.64}, "S3": {"Vzz_1e21_V_per_m2": 1.85, "asymmetry": 0.71, "isotope": "33S", "quadrupole_coupling_size_MHz": 3.1, "highest_NQR_line_MHz": 1.67}}}, "structure": {"cell": {"a": 8.917, "b": 3.674, "c": 9.018, "beta": 100.08}, "sites": [["In", "2e", 0.0002, 0.25, 0.1793], ["In", "2e", 0.7543, 0.25, 0.5494], ["Hf", "2e", 0.4094, 0.25, 0.8263], ["S", "2e", 0.1527, 0.25, 0.6647], ["S", "2e", 0.499, 0.25, 0.3277], ["S", "2e", 0.6729, 0.25, 0.0044]], "relaxed_in": "r²SCAN+rVV10", "starting_structure": "a calculated one, made by putting other elements into a structure from the Materials Project or the Crystallography Open Database and relaxing it with the learned potential PET-OMat"}, "ground_state": {"method": "r²SCAN+rVV10", "program": "dft", "energy_above_hull_meV_per_atom": 32, "magnetic_order": "none"}, "notes_on_the_results": {"notes": ["By Löwdin's projections in the DFT code, In1's p orbital along the axis of Vzz holds 0.44 electrons, and the two across it 0.38 each on average; In2's p orbital along the axis of Vzz holds 0.47 electrons, and the two across it 0.37 each on average. These counts move charge from anions to cations, so they compare only between sites with like neighbours, and to about 0.03 electron. In our tests an imbalance of under 0.2 electron followed the gradient poorly.", "At Hf, S1, S2 and S3, a coarser mesh of k-points may change the gradient by up to a quarter, or by 0.04 × 10²¹ V/m² where it is small.", "Where the asymmetry is near 1, Vzz's sign and axis say little.", "The remaining notes are on the crystal's structure and ground state.", "The crystal's relaxation moved far from the starting structure.", "The ground state's bands, in r²SCAN+rVV10, touch or overlap only slightly, and that functional can close a real gap."]}, "run_times": {"this_property": ["r²SCAN+rVV10 single point with electric field gradients (12 atoms, 648 k-points): 2.7 min on 4 vCPUs (Intel Xeon).", "r²SCAN+rVV10 single point with electric field gradients on a coarser k-mesh as a check (12 atoms, 294 k-points): 34 s on 4 vCPUs (Intel Xeon).", "r²SCAN+rVV10 single point (12 atoms, 150 k-points): 12 s on 16 vCPUs (AMD EPYC).", "Together these used 16 vCPU-minutes."]}}